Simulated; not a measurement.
{"molecule": "MoI4", "what": "The cross section and rate for the ionisation of molybdenum tetraiodide by electrons, with its polarisability, in the gas", "formula": "I4Mo", "about": "Each species is calculated as one molecule in vacuum, in its lowest form found. Molecules are chosen to fill series, and some have never been made.", "series": ["The ions of MI4, in the gas", "The ions of MoX4, in the gas", "The ions of MoCl₄₋ₙIₙ, in the gas", "The ions of MoIₙ, in the gas"], "method": {"structure": "The lowest form found of the neutral, a triplet, from starts that the learned potential OrbMol-v2 proposed. It was relaxed in ωB97X-D3(BJ), in PySCF.", "cross_section": "The binary-encounter-Bethe (BEB) model of Kim and Rudd (Phys. Rev. A 50, 3954), a formula with no fitted constant, on the binding and kinetic energies of Hartree–Fock orbitals from PySCF 2.15.1. Those are in def2-TZVP. The level with the largest share (72%) of the orbital that ωB97X-D3(BJ)'s ion lacks is moved to ωB97M-V's vertical ionisation energy, as is any that lies above that, and the others keep Hartree–Fock's energies, which are often too deep. The rates depend strongly on those levels, so they're rougher than the peak. It's the total over all the ions that a collision gives, but leaves out excitation followed by autoionisation. Orbitals of like energies are listed together. Atoms beyond Ne have that basis uncontracted, and SBKJC core potentials, after Huo and Kim (Chem. Phys. Lett. 319, 576). Ionisation from those cores is left out.", "on_G₀W₀'s_levels": "The same sum, on ωB97X-D3(BJ)'s orbitals in that basis, with their binding energies from PySCF's G₀W₀ (density-fitted, by analytic continuation), and with no level moved. Each estimates a band of the photoelectron spectrum, without spin–orbit coupling, though beyond about 20 eV a real band often breaks up into satellites. Levels that DFT puts deeper than 40 eV only keep DFT's energies, and are marked so. A level's make-up is Löwdin's, in the free atoms' orbitals. Each spin has levels of its own, which only roughly stand for the ion's multiplets.", "dipole_and_polarisability": "ωB97M-V without its VV10 term, in PySCF, with all electrons in x2c-TZVPPall and diffuse functions. The polarisability is the electronic part alone, from the dipole in small static fields."}, "checks_against_measurements": ["On 1 measured peak cross section of a transition metal's compound, BEB on Hartree–Fock's levels is off by 0.30 Å² (2.0%), but that is too few to judge. BEB on G₀W₀'s levels is off by 9.7%.", "The rates, and the cross sections away from the peak, aren't checked.", "On 23 measured first photoelectron bands of transition metals' compounds (mostly closed shells), G₀W₀ is off by a mean of 0.25 eV (2.6%) and at most 0.7 eV, which passes the limit of 5% that was set beforehand. Their deeper levels aren't checked.", "On 16 measured polarisabilities (of hydrides, halides, three metallocenes and OsO4), ωB97M-V is off by a mean of 0.31 Å³ (3.6%), which passes the limit of 6% that was set beforehand, as do its trends. It had no case like this one, so this counts as unchecked."], "doubts": ["Some of these results are doubtful; see the notes after them."], "vertical_ionisation_energy_eV": {"ωB97M-V": 8.19, "PBE0-D3(BJ)": 7.87, "r²SCAN-D4": 7.66, "B2GP-PLYP-D3(BJ)": 7.36, "CCSD(T)": 7.7}, "Hartree–Fock_orbitals_[binding_eV,kinetic_eV,electrons]": [[9.9, 24.5, 2, "moved to the ionisation energy"], [10.2, 14.0, 6], [11.5, 12.8, 6], [11.7, 13.7, 2], [12.4, 20.6, 3], [12.9, 25.9, 3], [13.0, 14.4, 2], [15.4, 46.2, 2], [24.6, 11.8, 6], [25.0, 10.2, 2], [51.5, 50.6, 3], [55.9, 50.1, 3], [83.5, 33.2, 1], [86.8, 32.8, 1]], "BEB_cross_section_Å²": {"10 eV": 0.462, "12 eV": 2.25, "15 eV": 6.94, "20 eV": 13.4, "30 eV": 20.3, "50 eV": 24.2, "70 eV": 23.9, "100 eV": 22.0, "200 eV": 16.2, "500 eV": 9.0, "1000 eV": 5.33}, "its_peak": {"eV": 56, "Å²": 24.3}, "BEB_rate_coefficient_for_Maxwellian_electrons_m³_per_s": {"kT = 2 eV": {"value": 1.3e-15, "with_the_methods'_highest_and_lowest_ionisation_energies": [1.3e-15, 1.6e-15]}, "kT = 3 eV": {"value": 8.8e-15, "with_the_methods'_highest_and_lowest_ionisation_energies": [8.8e-15, 1e-14]}, "kT = 5 eV": {"value": 4.9e-14, "with_the_methods'_highest_and_lowest_ionisation_energies": [4.9e-14, 5.3e-14]}, "kT = 10 eV": {"value": 2.2e-13, "with_the_methods'_highest_and_lowest_ionisation_energies": [2.2e-13, 2.2e-13]}}, "on_G₀W₀'s_levels": {"G₀W₀_levels_[binding_eV,kinetic_eV,electrons,make-up]": [[8.2, 34.8, 2, "66% I 5p, 34% Mo 4d"], [9.5, 14.2, 3, "100% I 5p"], [9.7, 14.2, 3, "100% I 5p"], [10.7, 13.0, 6, "97% I 5p"], [11.0, 15.8, 2, "77% I 5p, 23% Mo 4d"], [11.4, 23.5, 3, "67% I 5p, 30% Mo 4d"], [11.7, 25.7, 3, "59% I 5p, 37% Mo 4d"], [11.8, 32.7, 2, "65% Mo 4d, 34% I 5p"], [12.0, 14.4, 2, "84% I 5p"], [21.1, 11.9, 6, "94% I 5s"], [21.4, 10.4, 2, "81% I 5s"], [46.6, 50.3, 3, "99% Mo 4p", "DFT's"], [48.2, 50.2, 3, "99% Mo 4p", "DFT's"], [74.6, 33.2, 2, "98% Mo 4s", "DFT's"]], "BEB_cross_section_Å²": {"10 eV": 0.616, "12 eV": 3.35, "15 eV": 9.09, "20 eV": 16.0, "30 eV": 23.7, "50 eV": 27.7, "70 eV": 27.2, "100 eV": 24.9, "200 eV": 18.1, "500 eV": 10.0, "1000 eV": 5.91}, "its_peak": {"eV": 54, "Å²": 27.7}, "BEB_rate_coefficient_for_Maxwellian_electrons_m³_per_s": {"kT = 2 eV": 1.6e-15, "kT = 3 eV": 1.1e-14, "kT = 5 eV": 6.1e-14, "kT = 10 eV": 2.6e-13}, "agreement": "Its first level, at 8.24 eV, is within 1% of ωB97M-V's vertical ionisation energy without its spin–orbit shift. Its peak is 14% above that on Hartree–Fock's levels, and its rate at kT = 3 eV is 29% above theirs."}, "in_ωB97M-V": {"dipole_moment_D": 0.0, "mean_polarisability_Å³": 29.2}, "atoms_in_ωB97X-D3(BJ)_Å": "Mo 0.000 0.000 0.000; I 0.604 -2.455 0.136; I 0.103 0.763 -2.412; I 1.636 1.350 1.383; I -2.344 0.344 0.892", "notes_on_the_results": {"doubts": ["ωB97M-V is 0.49 eV from CCSD(T) for the vertical ionisation energy, so the main value is unsure."]}, "run_times": ["ωB97X-D3(BJ) relaxations of a neutral species, with its vibrations, and its single points in four functionals and with spin–orbit coupling, and its ions at that structure, its Hartree–Fock orbitals and its dipole in small fields, in PySCF (5 atoms): 2,535 s on 8 vCPUs (AMD EPYC).", "ωB97X-D3(BJ) single points of a neutral and its cation, with the neutral's Hartree–Fock orbitals and G0W0 levels, in PySCF (5 atoms): 245 s on 8 vCPUs (Intel Xeon)."]}